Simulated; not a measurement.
{"formula": "LiMg2RuH7", "space_group": "P6_3/mmc", "property": "point defect", "of": {"defect": "H vacancy", "site": ["H", "2c", "1/3", "2/3", 0.25]}, "method": {"name": "HSE06 supercell at one k-point, with the atoms held where r²SCAN left them after a search in PBEsol, and corrected for its size", "program": "VASP 6.6.1, with our DFT code for the band gap and the permittivities, and pydefect 0.10.1 for the correction", "known_error": "Seven anion vacancies' levels were 0.5 eV from measured ones on average."}, "notes": ["The remaining notes are on the crystal's structure and ground state.", "The gap in r²SCAN is typically 20 to 30% too narrow, by our tests."], "caution": "Some of these results are doubtful; see the notes after them.", "structure": {"cell": {"a": 4.676, "c": 10.605}, "sites": [["Li", "2b", 0, 0, 0.25], ["Mg", "4f", "1/3", "2/3", 0.0755], ["Ru", "2a", 0, 0, 0], ["H", "2c", "1/3", "2/3", 0.25], ["H", "12k", 0.1658, 0.3316, 0.5951]], "relaxed_in": "r²SCAN", "starting_structure": "a measured one, of the deuterated compound, from the Crystallography Open Database"}, "values": {"host_band_gap_eV": 4.54, "stable_charges": [1, 0, -1], "further_charges_may_be_stable": true, "transition_levels": [{"charges": "+1/0", "above_valence_band_eV": 3.38, "below_conduction_band_eV": 1.16}, {"charges": "0/-1", "above_valence_band_eV": 3.58, "below_conduction_band_eV": 0.97}]}, "ground_state": {"method": "r²SCAN", "program": "our DFT code", "energy_above_hull_meV_per_atom": 0, "magnetic_order": "none"}, "notes_on_the_results": {"notes": ["Charges from +1 to −1 were calculated, in a supercell of 88 atoms whose images lie 9.4 Å apart. There, at one mean-value k-point, away from Γ, VASP relaxed eight defect structures with PBEsol, and then, with r²SCAN, the best at each charge that the defect held. A relaxation stops, often at its first step in the second functional, once it is predicted to gain under 4 meV more in the first or 8 meV in the second, and that gain is counted. One that runs out of steps may have up to 50 meV left. The size correction (after Kumagai and Oba) uses a static permittivity of 6 to 22 by axis. Of two sites it is on the one that is lowest at a charge of +1, by 1.50 eV in PBEsol. Its other charges were started only there, and on another site its levels may differ.", "VASP then ran HSE06 on three of the defect's structures and on the perfect cell, with the atoms held. Those are the states that were stable in r²SCAN or might become so, and the hybrid hasn't tested any other charge. The valence-band top is the perfect cell's highest level, moved by r²SCAN's step from its k-point to the true top, and the gap of 4.5 eV is HSE06's by our DFT code.", "As the Fermi level rises through the gap, the defect's charge seems to go from +1 to 0, then −1. (+1/0) lies 3.38 eV above the valence-band top and 1.16 eV below the conduction-band bottom. (0/−1) lies 3.58 eV above the valence-band top and 0.97 eV below the conduction-band bottom.", "Counting from the valence-band top, the study from r²SCAN's energies, in the same gap, has (+1/0) at 3.38 eV; (0/−1) at 3.68 eV.", "At a charge of +1, its 2 nearest Mg (at first 1.85 Å away) move about 0.3 Å outwards. At a charge of 0, with one unpaired electron and 79% of the atoms' spin on two Mg and six Ru, its 2 nearest Mg (at first 1.85 Å away) move about 0.05 Å inwards. At a charge of −1, its 2 nearest Mg (at first 1.85 Å away) move about 0.3 Å inwards.", "The study in r²SCAN has these doubts, which the hybrid hasn't tested. A separate search, for the crystal's doping limits, found this defect lower, with a formation energy at the valence-band top of 3.99 eV at a charge of −1, though perhaps on another site. So a stable charge or a level may be missing or wrong here.", "The charge 0 is stable by only 0.10 eV, which is within this method's error, so it may not be stable at all. In such a compound of Ru, HSE06's gap may be too wide as well as too narrow, and the levels' depths err with it."]}, "run_times": {"this_property": ["Our DFT code, r²SCAN single point (22 atoms, 75 k-points): 7 s on 4 vCPUs (Intel Xeon).", "Our DFT code, HSE06 single point with band energies (22 atoms, 32 k-points, bands at 1 k-point): 15 s on 16 vCPUs (Intel Xeon).", "Our DFT code, r²SCAN single point with band energies (22 atoms, 108 k-points, bands at 4 k-points): 9 s on 4 vCPUs (Intel Xeon).", "Our DFT code, r²SCAN DFPT Γ-point phonons, permittivity and Born charges with their ground state (22 atoms, 75 k-points, further k-points of its own for the field's response): 27 s on 16 vCPUs (AMD EPYC).", "pydefect, finite-size charge corrections, 9 runs: 2 to 3 s each on 4 vCPUs, summing to 24 s.", "Its runs, timed or not, include those on the perfect crystal, and the semilocal search for the defect's structures."]}}